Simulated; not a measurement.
{"formula": "CrMn3Pd12", "space_group": "P4/mmm", "property": "magnetic moments under pressure", "method": {"name": "r²SCAN, from cells of slightly less and more volume with the shape and atoms relaxed, at 0 K", "program": "dft", "known_error": "In our tests of r²SCAN on three strongly magnetic metals, the net moment's fall with pressure was within 12% of the measured one in two of them, but three times too small in YFe₂, and in 29 crystals whose d ln m/d ln V was 1 or more, another meta-GGA found no magnetic order in half, and typically differed by a factor of two in the rest."}, "notes": ["The remaining notes are on the crystal's structure and ground state.", "r²SCAN puts the magnetic metals Cr, Fe and Co too low in energy beside many of their compounds, so one that has been made can seem unstable, most of all where that element is among its competing phases.", "r²SCAN can give a metal moments that are too large, or that the real one lacks, and can choose the wrong order."], "caution": "The crystal's structure or ground state is in some doubt; see the notes after the results.", "structure": {"cell": {"a": 3.9, "c": 15.621}, "sites": [["Cr", "1a", 0, 0, 0], ["Mn", "1b", 0, 0, 0.5], ["Mn", "2g", 0, 0, 0.2506], ["Pd", "1c", 0.5, 0.5, 0], ["Pd", "1d", 0.5, 0.5, 0.5], ["Pd", "2h", 0.5, 0.5, 0.2493], ["Pd", "4i", 0, 0.5, 0.1243], ["Pd", "4i", 0, 0.5, 0.3746]], "relaxed_in": "r²SCAN", "starting_structure": "a calculated one from the Alexandria database"}, "values": {"log_moment_slope_with_log_volume": 0.37, "hydrostatic_bulk_modulus_GPa": 163}, "ground_state": {"method": "r²SCAN", "program": "dft", "energy_above_hull_meV_per_atom": 8, "magnetic_order": "antiferromagnetic", "kind_of_order_is_decided_in_this_method": false}, "notes_on_the_results": {"notes": ["With 2% less and more volume (steps of 0.02 in ln V), and the shape and atoms relaxed, in the same magnetic order, the pressure changes by +3.42 and −3.08 GPa, which is a bulk modulus of 163 GPa. Each 1% of volume changes a by 0.33% and c by 0.34%.", "The integral of the spin density's size, which is 1.11 μB per atom, changes by −0.76% when squeezed and by +0.73% when stretched, so d ln m/d ln V is 0.37.", "The remaining notes are on the crystal's structure and ground state.", "The magnetic order is undecided, since the lowest states are too close to rank with confidence."]}, "run_times": {"this_property": ["r²SCAN relaxation in a fixed cell, 7 runs (32 atoms, 196 k-points, spin-polarised): from 39 s (2 steps) to 2.9 min (3 steps) on 16 vCPUs, summing to 12 min."]}}